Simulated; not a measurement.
{"formula": "GaNbO4", "space_group": "P2/c", "property": "lattice thermal conductivity", "of": {"temperature_K": 300}, "method": {"name": "the phonons' Boltzmann equation with three-phonon, four-phonon and isotope scattering, and wave-like tunnelling between branches, on forces from r²SCAN", "program": "The DFT code, phono3py 4.13 and FourPhonon 1.3, with our own scripts for the force constants", "known_error": "In our test of r²SCAN near 300 K on 44 crystals that are bonded in three dimensions, it lay typically 13% above single crystals' measured values and 50% above polycrystals', and one in ten was off by a factor of 2."}, "notes": ["The crystal is taken as perfectly ordered, and any mixing of its elements on one kind of site, as in a solid solution, would usually lower the conductivity, and greatly if their masses differ widely.", "The conductivity is a mean over directions, for the perfect lattice as it is at 0 K, whether or not that survives to this temperature.", "The force constants were fitted to the forces in 118 randomly displaced supercells, with Born charges found by perturbation theory with r²SCAN.", "The strongest bonds set the cubic forces' share, which says little of a loosely held atom.", "The carriers' medians are weighted by the heat that each mode carries, and that of the free path needn't be the product of the other two. These medians follow whichever modes still carry the heat, so more scattering can raise them.", "Branches are counted from the lowest at each wavevector.", "The phonons' mesh has 729 wavevectors, and a listed mode's share of the heat is that of all its equivalent wavevectors together. The modes nearest Γ also stand for the longer waves that the mesh misses, so their shares, and those of the lowest frequencies, depend on the mesh.", "Tunnelling between branches is in the conductivity, and is left out of the shares of the heat and of the medians.", "The grains' walls are taken to scatter every phonon. The values by axis within one grain have the bulk crystal's tunnelling.", "Wavevectors q are in the reciprocal axes of the conventional cell.", "The remaining notes are on the crystal's structure and ground state.", "In a wide-gap oxide of Ti, V, Nb, Ta, Mo or W, the gap in r²SCAN is typically 0 to 15% below the measured edge of absorption, by our tests."], "structure": {"cell": {"a": 4.612, "b": 5.575, "c": 4.95, "beta": 90.89}, "sites": [["Ga", "2e", 0, 0.1657, 0.25], ["Nb", "2f", 0.5, 0.6849, 0.25], ["O", "4g", 0.2287, 0.1135, 0.9224], ["O", "4g", 0.2717, 0.3862, 0.4205]], "relaxed_in": "r²SCAN", "starting_structure": "a calculated one from the Alexandria database"}, "values": {"conductivity_W_per_m_K": 7.6, "conductivity_by_axis_W_per_m_K": {"a": 8.2, "b": 5.2, "c": 9.3}, "isotopically_pure_conductivity_W_per_m_K": 7.6, "conductivity_in_100_nm_grains_W_per_m_K": 5.4, "conductivity_by_axis_within_one_100_nm_grain_W_per_m_K": {"a": 5.7, "b": 3.8, "c": 6.8}, "frequency_below_which_heat_is_carried_in_100_nm_grains_cm-1": {"50%": 113, "90%": 321}, "percent_of_heat_by_the_lowest_three_branches_in_100_nm_grains": 59, "lattice_thermal_diffusivity_mm2_per_s": 2.6, "isochoric_heat_capacity_MJ_per_m3_K": 2.9, "heat_carriers": {"median_free_path_nm": 24, "median_speed_km_per_s": 3.5, "median_lifetime_ps": 6.2, "percent_of_heat_capacity_that_carries_half_the_heat": 0.94}, "frequency_below_which_heat_is_carried_cm-1": {"50%": 85, "90%": 281}, "percent_of_heat_by_frequency_cm-1": {"0 to 50": 22, "50 to 100": 37, "100 to 150": 13, "150 to 200": 10, "200 to 250": 5, "250 to 300": 4, "300 to 350": 3, "350 to 400": 1, "over 400": 4}, "percent_of_heat_by_branch": {"1": 20, "2": 24, "3": 26, "4": 2, "5": 4, "6": 3, "7 to 36": 20}, "modes_that_carry_the_most_heat": [{"branch": 3, "at": "q = (1/9, 0, 0)", "equivalent_wavevectors": 2, "frequency_cm-1": 59, "speed_km_per_s": 7.2, "lifetime_ps": 36, "percent_of_heat": 4.9}, {"branch": 3, "at": "q = (0, 0, 1/9)", "equivalent_wavevectors": 2, "frequency_cm-1": 58, "speed_km_per_s": 7.5, "lifetime_ps": 25, "percent_of_heat": 3.3}, {"branch": 3, "at": "q = (0, 1/9, 0)", "equivalent_wavevectors": 2, "frequency_cm-1": 48, "speed_km_per_s": 7.1, "lifetime_ps": 29, "percent_of_heat": 2.9}, {"branch": 2, "at": "q = (0, 1/9, 1/9)", "equivalent_wavevectors": 4, "frequency_cm-1": 42, "speed_km_per_s": 4.1, "lifetime_ps": 35, "percent_of_heat": 2.3}, {"branch": 2, "at": "q = (0, 0, 1/9)", "equivalent_wavevectors": 2, "frequency_cm-1": 32, "speed_km_per_s": 4.3, "lifetime_ps": 47, "percent_of_heat": 2.1}, {"branch": 3, "at": "q = (0, 1/9, 1/9)", "equivalent_wavevectors": 4, "frequency_cm-1": 71, "speed_km_per_s": 6.8, "lifetime_ps": 11, "percent_of_heat": 2.0}, {"branch": 2, "at": "q = (1/9, 1/9, 0)", "equivalent_wavevectors": 4, "frequency_cm-1": 43, "speed_km_per_s": 4.0, "lifetime_ps": 29, "percent_of_heat": 2.0}, {"branch": 2, "at": "q = (1/9, 0, 0)", "equivalent_wavevectors": 2, "frequency_cm-1": 34, "speed_km_per_s": 4.3, "lifetime_ps": 36, "percent_of_heat": 1.7}], "heat_capacity_weighted_anharmonic_linewidth_percent_of_frequency": 2.3, "cubic_forces_at_classical_thermal_displacements_percent_of_harmonic": 13, "four_phonon_percent_of_heat_carrying_phonons_scattering": 4, "tunnelling_percent_of_conductivity": 8}, "ground_state": {"method": "r²SCAN", "program": "dft", "energy_above_hull_meV_per_atom": 0, "magnetic_order": "none"}, "notes_on_the_results": {"notes": ["The conductivity would be 4% higher without four-phonon scattering, and 1% higher in the relaxation-time approximation.", "Our own correction for the longest sound waves, which phono3py's mesh samples poorly, gives 14% of the conductivity.", "Tunnelling isn't calculated again for the mean values without four-phonon scattering, with one isotope of each element and in grains, but is held at 0.58 W/(m K).", "By the fitted force constants, the lowest optical mode at Γ is 141 cm⁻¹, moving the atoms mostly along a, with 64% of its kinetic energy on Nb and 30% on Ga; and the lowest mode of the waves that double the cell, at q = (0, 1/2, 0), is 68 cm⁻¹, moving the atoms mostly along a, with 58% of its kinetic energy on Nb, 31% on Ga and 11% on O.", "A separate calculation of its harmonic spectrum, by frozen waves, found no imaginary mode at its own wavevectors."]}, "run_times": {"this_property": ["Drawing of randomly displaced supercells: 2 s on 4 vCPUs (AMD EPYC).", "r²SCAN single point, 40 runs: from 9 s (60 atoms, 9 k-points) to 18 s (60 atoms, 12 k-points) on 16 vCPUs (AMD EPYC), summing to 8.2 min.", "r²SCAN single point, 82 runs: from 12 s (36 atoms, 2×2×2 k-mesh) to 34 s (60 atoms, 6 k-points) on 4 vCPUs (AMD EPYC), summing to 25 min.", "r²SCAN DFPT permittivity and Born charges with their ground state (12 atoms, 72 k-points, further k-points of its own for the field's response): 8 s on 16 vCPUs (AMD EPYC).", "phono3py and FourPhonon, phonon Boltzmann transport with three-phonon scattering and randomly sampled four-phonon processes, after a fit of force constants to given forces (12 atoms, 729 three-phonon q-points): 9.3 min on 16 vCPUs (AMD EPYC).", "Together these used 6.4 vCPU-hours."]}}